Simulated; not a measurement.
{"formula": "SrZrO3", "space_group": "Imma", "property": "relaxed structure and formation energy", "method": {"name": "r²SCAN", "program": "dft", "known_error": "On oxides and halides in our tests, it missed measured formation enthalpies by 0.07 eV per atom and volumes by 1% on average. Its competing phases and elements may have used any of our builds. Put on one zero, their energies agreed within 0.13 meV per atom in nine of ten, but about one magnetic run in fifty ended in another state."}, "notes": ["A learned potential took the relaxation's first steps, and DFT finished it. No distortion of lower symmetry was looked for, except any that an order of spins or orbitals brings, so the crystal may be unstable against one.", "The hull is built from a list of measured and predicted phases of these elements, in the same method. Most of those were relaxed by a learned potential and then loosely by DFT, which in a few left the potential's cell as it was.", "In our tests the cohesive energies of 22 transition metals missed by 0.4 eV per atom on average, and a compound carries its elements' errors in proportion.", "A label such as O1 counts that element's sites, in the structure's order.", "The formation energy is relative to fcc Sr (ferromagnetic in r²SCAN, unlike the real metal; the moments lower that metal by about 8 meV per Sr atom), ω-Zr (lower in r²SCAN than its usual form) and O₂ molecules.", "The gap in r²SCAN is typically 20 to 30% too narrow, by our tests."], "values": {"formation_energy_eV_per_atom": -3.587, "energy_above_hull_meV_per_atom": 0, "cohesive_energy_eV_per_atom": 6.79, "band_gap_eV": 4.15, "gap_is_direct": false, "least_direct_gap_eV": 4.27, "density_g_per_cm3": 5.41, "volume_Å3_per_atom": 13.92, "magnetic_order": "none", "dimensions_of_bonding": 3, "is_polar": false, "nearest_neighbours_Å": {"Zr–O": 2.1, "Sr–O": 2.5}, "neighbours": {"Sr": "11 O (5 at 2.50 to 2.62 and 6 at 2.96 to 3.20 Å) [1 more O at 3.34 Å]", "Zr": "6 O at 2.10 Å [ZrO₆ octahedron]", "O1": "2 Zr at 2.10 Å (154° apart) and 3 Sr (1 at 2.50 and 2 at 2.96 Å)", "O2": "2 Zr at 2.10 Å (160° apart) and 4 Sr (2 at 2.62 and 2 at 3.20 Å)"}, "shortest_distances_of_other_pairs_Å": {"Sr–Zr": 3.52}, "lowest_mixture_of_other_formulas": [{"formula": "Sr4Zr3O10", "space_group": "Pbca", "share_of_atoms": 0.773, "formation_energy_eV_per_atom": -3.515, "structure_is_from": "the Materials Project"}, {"formula": "Sr2Zr7O16", "space_group": "R-3", "share_of_atoms": 0.227, "formation_energy_eV_per_atom": -3.688, "structure_is_from": "the Materials Project"}], "energy_above_that_mixture_meV_per_atom": -33}, "measured": ["Measured on SrZrO3 (Pnma): density 5.48 g/cm³.", "Measured on SrZrO3 (Pnma): density 5.45 g/cm³.", "Measured on SrZrO3 (Pnma): formation enthalpy -422.6 kcal/mol (298 K).", "Measured on SrZrO3 (Pnma): formation enthalpy -1767.3 kJ/mol (298 K).", "Measured on SrZrO3 (Pnma): formation enthalpy -1778.2 kJ/mol (298 K).", "Measured on SrZrO3 (Pnma): volume 13.79 Å³/atom (diffraction)."], "structure": {"cell": {"a": 5.825, "b": 8.181, "c": 5.843}, "sites": [["Sr", "4e", 0, 0.25, 0.4895], ["Zr", "4a", 0, 0, 0], ["O", "4e", 0, 0.25, 0.9179], ["O", "8g", 0.25, 0.0451, 0.25]], "relaxed_in": "r²SCAN", "before_relaxation": {"source": "a calculated one from the Materials Project", "space_group": "Imma", "cell": {"a": 5.829, "b": 8.184, "c": 5.846}, "sites": [["Sr", "4e", 0, 0.25, 0.4895], ["Zr", "4a", 0, 0, 0], ["O", "4e", 0, 0.25, 0.918], ["O", "8g", 0.25, 0.045, 0.25]]}}, "notes_on_the_results": {"notes": ["Through its 11 O, Sr shares faces with 4 Sr and 6 Zr, edges with 2 Sr and 2 Zr, and corners with 10 Sr. Through its 6 O, Zr shares faces with 6 Sr, edges with 2 Sr, and corners with 6 Zr (Zr–O–Zr 154 to 160°).", "Another structure of this formula, a measured one (COD 1528398) in space group Pnma, lies 5 meV per atom below the crystal, which counts as a tie, and has nearly the same volume.", "No moments survive from a start with parallel spins.", "The band gap is indirect, from the zone-boundary point k = (0, 1, 0) to Γ. The least direct gap lies at a point near k = (0, 0.1, 0). Here k is in the reciprocal axes of the conventional cell."]}, "run_times": {"relaxation_and_ground_state": ["The learned potential PET-MAD, first guess at the structure, which DFT may not use (10 atoms): 21 s on 4 vCPUs (AMD EPYC).", "r²SCAN single point, 2 runs (10 atoms): 8 s (4×4×4 k-mesh, spin-polarised) and 10 s (300 k-points) on 4 vCPUs (AMD EPYC).", "r²SCAN relaxation (10 atoms, 4×4×4 k-mesh, 5 steps): 11 s on 4 vCPUs (AMD EPYC).", "r²SCAN single point with band energies, 2 runs (10 atoms, 4×4×4 k-mesh): 10 s (bands at 31 k-points) and 12 s (bands at 92 k-points) on 4 vCPUs (AMD EPYC).", "Together these used 4.8 vCPU-minutes."]}}